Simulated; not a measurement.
{"formula": "NiPdCu2", "space_group": "P4/mmm", "property": "altermagnetism and spin splitting", "method": {"name": "r²SCAN", "program": "dft", "known_error": "Its classing of a given order agreed with a second analysis for all 137 antiferromagnets in our tests, so it is as sure as the calculated order and structure."}, "notes": ["In the calculated order, spins are parallel out to 4.09 Å, and opposed in 1/3 of the Ni–Ni pairs at 5.79 Å and in half at 6.47 Å. The real crystal's pattern can be another.", "The remaining notes are on the crystal's structure and ground state.", "r²SCAN can give a metal moments that are too large, or that the real one lacks, and can choose the wrong order."], "values": {"is_altermagnet": false, "largest_spin_moment_within_a_sphere_μB": 0.52}, "structure": {"cell": {"a": 2.893, "c": 5.785}, "sites": [["Ni", "1a", 0, 0, 0], ["Pd", "1b", 0, 0, 0.5], ["Cu", "2h", 0.5, 0.5, 0.227]], "relaxed_in": "r²SCAN", "starting_structure": "a calculated one from the Alexandria database"}, "ground_state": {"method": "r²SCAN", "program": "dft", "energy_above_hull_meV_per_atom": 86, "magnetic_order": "antiferromagnetic"}, "notes_on_the_results": {"notes": ["It isn't an altermagnet, since a translation takes one spin's atoms to the other's, which makes the two spins' bands the same at every k-point. None of the orders that were searched is one."]}}